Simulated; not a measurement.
{"formula": "MgGeN2", "space_group": "I-42d", "property": "point defect", "of": {"defect": "interstitial H"}, "method": {"name": "HSE06 supercell at one k-point, with the atoms held where r²SCAN left them after a search in PBEsol, and corrected for its size", "program": "VASP 6.6.1, with our DFT code for the band gap and the permittivities, and pydefect 0.10.1 for the correction", "known_error": "Hydrogen's levels were 0.09 eV from measured ones on average in eight semiconductors, though in wide gaps it came out deep where a shallow state is also seen."}, "notes": ["Charges from +1 to −1 were calculated, in a supercell of 80 atoms whose images lie 9.8 Å apart. There, at one mean-value k-point, away from Γ, VASP relaxed ten defect structures with PBEsol, and then, with r²SCAN, the best at each charge that the defect held. A relaxation stops, often at its first step in the second functional, once it is predicted to gain under 4 meV more in the first or 8 meV in the second, and that gain is counted. One that runs out of steps may have up to 50 meV left. The size correction (after Kumagai and Oba) uses a static permittivity of 8.3 to 9.7 by axis.", "Only its likeliest places were calculated, so a lower one may have been missed. Only the nearest neighbours are listed, so longer bonds may be left out.", "The remaining notes are on the crystal's structure and ground state.", "The gap in r²SCAN is typically 20 to 30% too narrow, by our tests."], "caution": "Some of these results are doubtful; see the notes after them.", "values": {"host_band_gap_eV": 3.96, "stable_charges": [1, -1], "transition_levels": [{"charges": "+1/-1", "above_valence_band_eV": 3.19, "below_conduction_band_eV": 0.77}]}, "structure": {"cell": {"a": 4.681, "c": 8.559}, "sites": [["Mg", "4a", 0, 0, 0], ["Ge", "4b", 0, 0, 0.5], ["N", "8d", 0.2889, 0.25, 0.125]], "relaxed_in": "r²SCAN", "starting_structure": "a calculated one from the Alexandria database"}, "ground_state": {"method": "r²SCAN", "program": "our DFT code", "energy_above_hull_meV_per_atom": 27, "magnetic_order": "none"}, "notes_on_the_results": {"notes": ["VASP then ran HSE06 on four of the defect's structures and on the perfect cell, with the atoms held. Those are the states that were stable in r²SCAN or might become so, and the hybrid hasn't tested any other charge. The valence-band top is the perfect cell's highest level, moved by r²SCAN's step from its k-point to the true top, and the gap of 4.0 eV is HSE06's by our DFT code.", "As the Fermi level rises through the gap, the defect's charge goes from +1 to −1. (+1/−1) lies 3.19 eV above the valence-band top and 0.77 eV below the conduction-band bottom. It takes more than one electron at once (negative U), and there the charge 0 lies 0.72 eV higher by a hydrogen-like estimate.", "Counting from the valence-band top, the study from r²SCAN's energies, in the same gap, has (+1/−1) at 3.11 eV.", "At a charge of +1, it has 1 N at 1.04 Å. At a charge of −1, it has 2 Mg at 1.85 Å and 2 Ge at 1.89 Å.", "HSE06 often makes so wide a gap too narrow, by a few tenths of an eV or, in the widest, by over 2 eV, so levels may lie further from one edge or both than is given, and one just inside the true gap may be missed.", "The remaining notes are on the crystal's structure and ground state.", "The crystal lies 27 meV per atom above another structure of this formula, one from the Materials Project in space group Pna2_1."]}, "run_times": {"this_property": ["Our DFT code, r²SCAN single point (8 atoms, 5×5×5 k-mesh): 5 s on 4 vCPUs (AMD EPYC).", "Our DFT code, HSE06 single point with band energies (8 atoms, 75 k-points, bands at 2 k-points): 18 s on 16 vCPUs (AMD EPYC).", "Our DFT code, r²SCAN single point with band energies (8 atoms, 6×6×6 k-mesh, bands at 4 k-points): 6 s on 4 vCPUs (AMD EPYC).", "Our DFT code, r²SCAN DFPT Γ-point phonons, permittivity and Born charges with their ground state (8 atoms, 5×5×5 k-mesh, further k-points of its own for the field's response): 35 s on 4 vCPUs (AMD EPYC).", "pydefect, finite-size charge corrections, 15 runs: 2 to 3 s each on 4 vCPUs, summing to 36 s.", "Its runs, timed or not, include those on the perfect crystal, and the semilocal search for the defect's structures."]}}